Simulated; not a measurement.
{"formula": "Ce2Te7O17Cl2", "space_group": "P2/c", "property": "relaxed structure and formation energy", "method": {"name": "r²SCAN", "program": "our DFT code", "known_error": "On oxides and halides in our tests, it missed measured formation enthalpies by 0.07 eV per atom and volumes by 1% on average. Its competing phases and elements may have used any of our builds. Put on one zero, their energies agreed within 0.13 meV per atom in nine of ten, but about one magnetic run in fifty ended in another state."}, "notes": ["A learned potential took the relaxation's first steps, and DFT finished it. No distortion of lower symmetry was looked for, except any that an order of spins or orbitals brings, so the crystal may be unstable against one.", "The values with spin–orbit coupling rest on a further run, with no atom moved. All the others leave it out. In our tests on six compounds, our DFT code and VASP differed by 0.01 eV per atom on average in the coupling's effect on the formation energy.", "The hull is built from a list of measured and predicted phases of these elements, in the same method. Most of those were relaxed by a learned potential and then loosely by DFT, which in a few left the potential's cell as it was.", "A label such as Te1 counts that element's sites, in the structure's order.", "The formation energy is relative to fcc Ce, trigonal Te, Cl₂ molecules and O₂ molecules.", "Our list of phases has no other structure of this formula, so none was compared.", "The gap in r²SCAN is typically 20 to 30% too narrow, by our tests.", "With spin–orbit coupling a gap in r²SCAN is usually too narrow, so it needn't be nearer the real one than the gap without."], "caution": "Some of these results are doubtful; see the notes after them.", "structure": {"cell": {"a": 9.751, "b": 5.371, "c": 20.331, "beta": 111.67}, "sites": [["Ce", "4g", 0.0058, 0.1373, 0.4091], ["Te", "2e", 0, 0.4458, 0.25], ["Te", "4g", 0.2702, 0.322, 0.5815], ["Te", "4g", 0.2918, 0.3964, 0.9114], ["Te", "4g", 0.3277, 0.0097, 0.757], ["Cl", "4g", 0.471, 0.1731, 0.0822], ["O", "2f", 0.5, 0.8121, 0.25], ["O", "4g", 0.0986, 0.2116, 0.2148], ["O", "4g", 0.1188, 0.095, 0.5331], ["O", "4g", 0.1427, 0.4314, 0.0894], ["O", "4g", 0.1431, 0.165, 0.9013], ["O", "4g", 0.1607, 0.3645, 0.3499], ["O", "4g", 0.2133, 0.1222, 0.6641], ["O", "4g", 0.229, 0.4048, 0.4788], ["O", "4g", 0.2782, 0.272, 0.8034]], "relaxed_in": "r²SCAN", "before_relaxation": {"source": "a measured one from the Crystallography Open Database", "space_group": "P2/c", "cell": {"a": 9.637, "b": 5.328, "c": 20.24, "beta": 112.19}, "sites": [["Ce", "4g", 0.0063, 0.1384, 0.409], ["Te", "2e", 0, 0.4499, 0.25], ["Te", "4g", 0.2718, 0.3207, 0.5827], ["Te", "4g", 0.2948, 0.3963, 0.9133], ["Te", "4g", 0.3281, 0.0083, 0.7581], ["Cl", "4g", 0.4697, 0.17, 0.0797], ["O", "2f", 0.5, 0.8096, 0.25], ["O", "4g", 0.0995, 0.2152, 0.215], ["O", "4g", 0.1175, 0.0963, 0.5333], ["O", "4g", 0.1436, 0.4304, 0.0902], ["O", "4g", 0.1455, 0.1633, 0.9023], ["O", "4g", 0.1612, 0.3644, 0.351], ["O", "4g", 0.2117, 0.118, 0.6643], ["O", "4g", 0.2305, 0.403, 0.4797], ["O", "4g", 0.2785, 0.2722, 0.8042]]}}, "values": {"formation_energy_eV_per_atom": -1.624, "energy_above_hull_meV_per_atom": 0, "cohesive_energy_eV_per_atom": 4.29, "band_gap_eV": 1.54, "gap_is_direct": true, "least_direct_gap_eV": 1.54, "density_g_per_cm3": 5.09, "volume_Å3_per_atom": 17.67, "magnetic_order": "none", "formation_energy_with_spin_orbit_eV_per_atom": -1.611, "band_gap_with_spin_orbit_eV": 1.41, "least_direct_gap_with_spin_orbit_eV": 1.41, "dimensions_of_bonding": 3, "is_polar": false, "nearest_neighbours_Å": {"Te–O": 1.86, "Ce–O": 2.15, "Te–Cl": 3.24}, "neighbours": {"Ce": "8 O at 2.15 to 2.56 Å [distorted CeO₈ hexagonal bipyramid]", "Te1 and Te2": "4 O at 1.86 to 2.23 Å", "Te3": "4 O (3 at 1.86 to 2.00 and 1 at 2.25 Å)", "Te4": "4 O (3 at 1.86 to 1.98 and 1 at 2.39 Å) [TeO₃ trigonal pyramid]", "Cl": "4 Te at 3.24 to 3.34 Å", "O1": "2 Te at 1.98 Å (122° apart)", "O2 and O7": "2 Te (1 at 1.88 to 1.90 and 1 at 2.23 to 2.39 Å) and 1 Ce at 2.38 to 2.52 Å", "O3": "1 Te at 1.89 Å and 2 Ce at 2.34 and 2.36 Å", "O4 and O5": "1 Te at 1.86 Å and 1 Ce at 2.15 Å", "O6 and O8": "2 Te at 1.91 to 2.10 Å (125 to 146° apart) and 1 Ce at 2.56 Å", "O9": "2 Te at 1.86 and 2.25 Å (142° apart)"}, "lowest_mixture_of_other_formulas": [{"formula": "Ce2Te4O11Cl2", "space_group": "P-1", "share_of_atoms": 0.679, "formation_energy_eV_per_atom": -1.881, "structure_is_from": "the Materials Project"}, {"formula": "TeO2", "space_group": "P4_32_12", "share_of_atoms": 0.321, "formation_energy_eV_per_atom": -1.056, "structure_is_from": "the Materials Project"}], "energy_above_that_mixture_meV_per_atom": -8}, "measured": ["Measured at 100 K: a = 9.637 Å, b = 5.328 Å, c = 20.240 Å and β = 112.19° (Lin et al., Inorganic Chemistry, 2012; COD 4330519). The relaxed volume is 2.8% larger. In the measured cell, the relaxed fractional coordinates put every atom within 0.05 Å of its measured place.", "Measured: volume 17.18 Å³/atom (100 K, diffraction)."], "notes_on_the_results": {"notes": ["Through its 8 O, Ce shares edges with 1 Ce and 5 Te, and corners with 2 Te. Through its 4 O, each Te shares edges with 1 to 2 Ce, and corners with 0 to 1 Ce and 2 to 4 Te (Te–O–Te 122 to 146°). That count leaves out Cl.", "The relaxed crystal is itself among the listed phases, one from the Materials Project, and the Materials Project or the COD lists a sample in its space group.", "No moments survive from a start with parallel spins.", "The band gap is direct, at the zone-boundary point k = (0, 0.5, 0). The valence bands are as high at the zone-boundary point k = (0, 0.5, 0.5), to within 0.01 eV. The conduction bands are as low at the zone-boundary point k = (0.5, 0.5, 0), to within 0.01 eV. Here k is in the reciprocal axes of the conventional cell.", "Its band edges weren't searched for again with spin–orbit coupling, so its gap with that may be too wide."]}, "run_times": {"relaxation_and_ground_state": ["The learned potential PET-MAD, first guess at the structure, which DFT may not use (56 atoms): 17 s on 4 vCPUs (Intel Xeon).", "Our DFT code, r²SCAN single point, 2 runs (56 atoms): 14 s (8 k-points) and 26 s (15 k-points, spin-polarised) on 16 vCPUs (AMD EPYC).", "Our DFT code, r²SCAN relaxation, 2 runs (56 atoms): 34 s (40 k-points, 2 steps) and 37 s (15 k-points, 9 steps) on 16 vCPUs (AMD EPYC).", "Our DFT code, r²SCAN single point with band energies, 2 runs (56 atoms, 15 k-points): 27 s (bands at 25 k-points) and 43 s (bands at 60 k-points) on 16 vCPUs (AMD EPYC).", "Our DFT code, r²SCAN+SOC single point with band energies (56 atoms, 8 k-points, bands at 13 k-points): 79 s on 16 vCPUs (AMD EPYC).", "Together these used 70 vCPU-minutes."]}}